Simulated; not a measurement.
{"formula": "BaCuO2", "space_group": "P6_3/mmc", "property": "altermagnetism and spin splitting", "method": {"name": "r²SCAN+U (U = 3 eV on Cu)", "program": "our DFT code", "known_error": "Its classing of a given order agreed with a second analysis for all 137 antiferromagnets in our tests, so it is as sure as the calculated order and structure."}, "notes": ["These values belong to the calculated collinear order, which may well not be the real one, and another order would have others.", "The remaining notes are on the crystal's structure and ground state.", "In our tests on ten oxides and oxychlorides of divalent Cu, the gap in r²SCAN with a U missed measured ones by 0.4 eV on average, and was from 1.0 too narrow to 0.4 too wide.", "r²SCAN+U can choose the wrong magnetic order, or give one to a crystal that really has none."], "caution": "The crystal's structure or ground state is in some doubt; see the notes after the results.", "structure": {"cell": {"a": 4.158, "c": 11.748}, "sites": [["Ba", "2a", 0, 0, 0], ["Cu", "2c", "1/3", "2/3", 0.25], ["O", "4f", "1/3", "2/3", 0.1027]], "relaxed_in": "r²SCAN+U (U = 3 eV on Cu)", "starting_structure": "a calculated one from the Alexandria database"}, "values": {"is_altermagnet": false, "largest_spin_moment_within_a_sphere_μB": 0.44}, "ground_state": {"method": "r²SCAN+U", "program": "our DFT code", "energy_above_hull_meV_per_atom": 213, "magnetic_order": "antiferromagnetic", "kind_of_order_is_decided_in_this_method": false}, "repeats": [{"of": "an analysis of altermagnetism", "report": ["VASP calculated it again in r²SCAN+U, from its magnetic order and with no atom moved. The largest moment in an atom's sphere is 0.53 μB, where it was 0.44.", "Spin symmetry: it isn't an altermagnet, since a translation takes one spin's atoms to the other's, which makes the two spins' bands the same at every k-point. None of the orders that the ground state searched is one.", "VASP made no search of its own for magnetic orders."], "run_times": {"this_calculation": ["Our DFT code, r²SCAN+U single point, 4 runs (16 atoms, spin-polarised): from 18 s (16 k-points, light settings) to 98 s (24 k-points) on 4 vCPUs (AMD EPYC), summing to 3.7 min.", "Our DFT code, r²SCAN+U single point (16 atoms, 112 k-points, spin-polarised): 43 s on 16 vCPUs (AMD EPYC).", "Our DFT code, r²SCAN+U search for the lowest filling of the orbitals, 2 runs (16 atoms, 8 k-points, spin-polarised, light settings): 32 s to 4.2 min each on 4 vCPUs (AMD EPYC)."]}}], "notes_on_the_results": {"notes": ["In the calculated order, spins are opposed in 2/3 of the Cu–Cu pairs at 4.16 Å. The real crystal's pattern can be another.", "It isn't an altermagnet, since a translation takes one spin's atoms to the other's, which makes the two spins' bands the same at every k-point. None of the orders that were searched is one.", "The remaining notes are on the crystal's structure and ground state.", "The crystal lies 213 meV per atom above another structure of this formula, one from the Materials Project in space group Cmcm.", "The magnetic order is undecided, since the lowest states are too close to rank with confidence.", "The gap depends on the order: in r²SCAN+U and on the same k-points, another state, with a net moment of 1.0 μB per formula unit, has a gap that is 0.07 eV narrower."]}}